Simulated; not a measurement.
{"formula": "MoCr2Si6", "space_group": "C222", "property": "Seebeck coefficient against doping and temperature", "of": {"carriers": "electrons"}, "method": {"name": "Boltzmann equation at a constant relaxation time, on HSE06's bands with spin–orbit coupling", "program": "The DFT code and BoltzTraP2 26.3.1", "known_error": "In our tests on 16 doped crystals with gaps under 1 eV in r²SCAN, it missed 66 measured coefficients by 20 μV/K in the median, and nine in ten by under 70. Our tests had bands that were fitted to HSE06's levels at fewer k-points."}, "notes": ["In an intermetallic compound of a transition metal, HSE06 can make the gap far too wide.", "Each mass is that of one parabolic band with as many electrons and the same conductivity or Seebeck coefficient. Those are of the electrons alone, and count the undoped crystal's own among them.", "The values without an axis are for grains of all orientations side by side.", "While one sign of carrier conducts, the coefficient depends on how the relaxation time changes with energy, and not on its length. The second set of values has scattering in proportion to the density of states, which in doped crystals missed measurements by more, nearly always falling short, and sometimes had the wrong sign.", "Doping only moves the Fermi level in the static crystal's bands, which is crude at 10²¹ per cm³. Phonon drag and polarons are left out, and whether the crystal can be so doped or so heated isn't calculated.", "The remaining notes are on the crystal's structure and ground state.", "r²SCAN puts the magnetic metals Cr, Fe and Co too low in energy beside many of their compounds, so one that has been made can seem unstable, most of all where that element is among its competing phases.", "In an intermetallic compound, boride, carbide or silicide of a transition metal, the gap in r²SCAN can be too wide as well as too narrow."], "caution": "Some of these results are doubtful; see the notes after them.", "structure": {"cell": {"a": 4.468, "b": 7.693, "c": 6.399}, "sites": [["Mo", "2a", 0, 0, 0], ["Cr", "4k", 0.25, 0.25, 0.6649], ["Si", "4g", 0, 0.3335, 0], ["Si", "8l", 0.2442, 0.4154, 0.3392]], "relaxed_in": "r²SCAN", "starting_structure": "a calculated one from the Alexandria database"}, "values": {"net_doping_per_cm3": [1e+18, 1e+19, 1e+20, 1e+21], "seebeck_coefficient_microvolt_per_K": {"300 K": [-551, -354, -174, -70], "600 K": [-677, -479, -289, -140], "900 K": [-536, -565, -373, -199]}, "seebeck_coefficient_with_scattering_by_density_of_states_microvolt_per_K": {"300 K": [-491, -294, -113, 10], "600 K": [-587, -389, -196, -31], "900 K": [-390, -457, -265, -85]}, "seebeck_coefficient_by_axis_microvolt_per_K": {"a": {"300 K": [-559, -362, -182, -85], "600 K": [-694, -496, -306, -154], "900 K": [-644, -577, -384, -205]}, "b": {"300 K": [-546, -349, -167, -56], "600 K": [-663, -466, -275, -127], "900 K": [-601, -556, -363, -194]}, "c": {"300 K": [-544, -348, -167, -51], "600 K": [-660, -463, -272, -119], "900 K": [-149, -544, -360, -191]}}, "conductivity_over_relaxation_time_1e18_per_ohm_m_s": {"300 K": [0.029, 0.29, 2.8, 19], "600 K": [0.021, 0.21, 2.0, 15], "900 K": [0.018, 0.14, 1.4, 12]}, "conductivity_over_relaxation_time_by_axis_1e18_per_ohm_m_s": {"a": {"300 K": [0.036, 0.36, 3.6, 29], "600 K": [0.029, 0.29, 2.8, 23], "900 K": [0.025, 0.21, 2.1, 18]}, "b": {"300 K": [0.037, 0.37, 3.5, 21], "600 K": [0.025, 0.25, 2.4, 16], "900 K": [0.019, 0.16, 1.5, 12]}, "c": {"300 K": [0.015, 0.14, 1.3, 8.5], "600 K": [0.0097, 0.096, 0.91, 6.1], "900 K": [0.01, 0.06, 0.58, 4.5]}}, "undoped_seebeck_coefficient_microvolt_per_K": {"600 K": 133, "900 K": 181}, "undoped_seebeck_coefficient_with_scattering_by_density_of_states_microvolt_per_K": {"600 K": 262, "900 K": 278}, "undoped_seebeck_coefficient_by_axis_microvolt_per_K": {"a": {"600 K": -159, "900 K": -93}, "b": {"600 K": -114, "900 K": -4}, "c": {"600 K": 685, "900 K": 588}}, "undoped_conductivity_over_relaxation_time_1e18_per_ohm_m_s": {"600 K": 0.00019, "900 K": 0.013}, "undoped_conductivity_over_relaxation_time_by_axis_1e18_per_ohm_m_s": {"a": {"600 K": 0.0002, "900 K": 0.013}, "b": {"600 K": 0.00017, "900 K": 0.011}, "c": {"600 K": 0.00018, "900 K": 0.014}}, "undoped_carriers_of_each_sign_per_cm3": {"600 K": 3800000000000000.0, "900 K": 3.4e+17}, "fermi_level_above_the_conduction_band_bottom_eV": {"300 K": [-0.1, -0.04, 0.03, 0.17], "600 K": [-0.27, -0.15, -0.03, 0.12], "900 K": [-0.48, -0.31, -0.13, 0.06]}, "conductivity_mass_in_electron_masses": {"300 K": [0.96, 0.96, 1.0, 1.4], "600 K": [1.3, 1.3, 1.4, 1.9], "900 K": [2.0, 2.0, 2.0, 2.4]}, "seebeck_mass_in_electron_masses": {"300 K": [1.6, 1.6, 1.6, 2.4], "600 K": [2.1, 2.1, 2.2, 2.8], "900 K": [2.8, 2.8, 2.8, 3.2]}, "highest_power_factor_over_relaxation_time_1e10_W_per_m_K2_s": {"300 K": 9.6, "600 K": 29, "900 K": 46}, "doping_at_that_power_factor_per_cm3": {"300 K": 6e+20, "600 K": 1e+21, "900 K": 1e+21}, "seebeck_coefficient_at_that_power_factor_microvolt_per_K": {"300 K": -84, "600 K": -140, "900 K": -199}, "with_a_coefficient_of_at_least_100_microvolt_per_K": {"highest_power_factor_over_relaxation_time_1e10_W_per_m_K2_s": {"300 K": 9.5}, "doping_at_that_power_factor_per_cm3": {"300 K": 4e+20}, "seebeck_coefficient_at_that_power_factor_microvolt_per_K": {"300 K": -100}}, "gap_of_these_bands_eV": 1.1}, "ground_state": {"method": "r²SCAN", "program": "dft", "energy_above_hull_meV_per_atom": 48, "magnetic_order": "none"}, "notes_on_the_results": {"notes": ["HSE06's levels were calculated at every k-point. A rough fit to them, from r²SCAN's bands, served only to choose the first of those k-points.", "The bands have a gap of 1.10 eV, against a gap of 0.42 eV in r²SCAN with spin–orbit coupling.", "Within 0.3 eV of their bottom, the conduction bands have minima at the zone-boundary point k = (0.5, 0.5, 0) (2 valleys), at the zone-boundary point k = (0, 1, 0) (one valley, 0.11 eV higher) and at a point near k = (0.02, 0.65, 0.48) (2 valleys, 0.23 eV higher). Here k is in the reciprocal axes of the conventional cell. Valleys with a barrier of under 15 meV between them count as one. Where two bands cross, the interpolation can make the crossing look like a valley.", "The sums count the calculated bands' states within 1.2 eV of the band edges, with BoltzTraP2's limit on the Fermi function's argument (fd._FD_XMAX) set to 60. For the second set, our script finds the mean squared velocity at each energy in bins of 0.005 meV, on up to eight randomly shifted k-meshes.", "BoltzTraP2 interpolated the bands from 260 k-points that symmetry leaves distinct, and misses further points near the edges by about 1 meV. As a check, the sums were repeated with those further points in the interpolation, with other random shifts. That changes the given tables of Seebeck coefficients and conductivities by 1% or less, with a coefficient's size taken as at least 86 μV/K and at most 500.", "The undoped crystal's own electrons and holes change the coefficient by 10 μV/K or more up to 10¹⁸ per cm³ at 900 K, and the second set's often at heavier doping and lower temperature too. Those values hang on the gap, and on giving electrons and holes the same relaxation time.", "The undoped values hang on the gap, and the coefficient above all on the assumption that electrons and holes have the same relaxation time. At 600 K they hold only for a perfect crystal, since a real one's defects can outnumber so few carriers. At 300 K so few carriers cross the gap that they aren't given.", "The highest power factor is sought among the dopings of 10¹⁷ to 10²¹ per cm³ that give the coefficient the carriers' own sign, and leave the Fermi level within 0.5 eV of the gap. At 600 and 900 K it is still rising at one of those limits. At 300 K its coefficient is under 100 μV/K in size, so the carriers' own conduction of heat would leave a poor thermoelectric."]}, "run_times": {"this_property": ["r²SCAN+SOC single point with band energies, 7 runs (9 atoms, 180 k-points): from 11 s (bands at 8 k-points) to 28 s (bands at 133 k-points) on 16 vCPUs (Intel Xeon), summing to 2.4 min.", "Gaussian-process model of a hybrid's correction to the bands, 4 runs: 2 to 4 s each on 4 vCPUs (AMD EPYC), summing to 12 s.", "HSE06+SOC single point with band energies, 3 runs (9 atoms, 63 k-points, light settings): from 1.8 min to 2.4 min (both of those: bands at 17 k-points) on 16 vCPUs (Intel Xeon), summing to 6.2 min.", "HSE06+SOC single point with band energies, 3 runs (9 atoms, 63 k-points, light settings): from 78 s (bands at 8 k-points) to 9.7 min (bands at 169 k-points) on 16 vCPUs (Intel Xeon), summing to 19 min.", "BoltzTraP2, band interpolation and Boltzmann transport, 2 runs (9 atoms, 18 bands): 35 s (296 irreducible k-points) and 38 s (260 irreducible k-points) on 4 vCPUs (AMD EPYC).", "BoltzTraP2, band interpolation and search for valleys (9 atoms, 18 bands, 260 irreducible k-points): 5 s on 4 vCPUs (AMD EPYC).", "Together these used 7.4 vCPU-hours."]}}